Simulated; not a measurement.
{"formula": "CaRh2Sb2", "space_group": "P4/nmm", "property": "magnetic ground state among collinear orders", "method": {"name": "r²SCAN", "program": "dft", "known_error": "On metals with no moment on V to Ni or in an f shell in our tests, it told rightly whether a magnet has a net moment or is an antiferromagnet in 4 of 7, gave moments to 7 of 18 that have no magnetic order, and made weak magnets' moments several times too large. Its competing phases and elements may have used any of our builds. Put on one zero, their energies agreed within 0.13 meV per atom in nine of ten, but about one magnetic run in fifty ended in another state."}, "notes": ["The moments are spins alone, and a site's is that within a sphere whose radius is about 0.4 of its atom's shortest bond.", "A label such as Rh1 counts that element's sites, in the structure's order.", "The values with spin–orbit coupling rest on a further run, with no atom moved and the spins started along c. All the others leave it out."], "caution": "Some of these results are doubtful; see the notes after them.", "structure": {"origin_choice": 2, "cell": {"a": 4.48, "c": 10.608}, "sites": [["Ca", "2c", 0.25, 0.25, 0.2459], ["Rh", "2a", 0.75, 0.25, 0], ["Rh", "2c", 0.25, 0.25, 0.6266], ["Sb", "2b", 0.75, 0.25, 0.5], ["Sb", "2c", 0.25, 0.25, 0.8697]], "relaxed_in": "r²SCAN", "starting_structure": "a calculated one, made by putting other elements into a structure from the Materials Project or the Crystallography Open Database and relaxing it with the learned potential PET-OMat"}, "values": {"magnetic_order": "antiferromagnetic", "kind_of_order_is_decided_in_this_method": false, "net_moment_μB_per_formula_unit": 0.0, "site_moments_μB": {"Rh1": [0.26, -0.26]}, "with_spin_orbit": {"sizes_of_spin_moments_μB": {"Rh": {"from": 0.0, "to": 0.16}}}, "without_it_on_the_same_k_points": {"sizes_of_spin_moments_μB": {"Rh": {"from": 0.0, "to": 0.18}}}, "list_of_orders": [{"order": "the ground state's order (spins opposed in all of the Rh1–Rh1 pairs at 10.54 Å)", "energy_meV_per_magnetic_atom": -0.7}, {"order": "parallel spins", "energy_meV_per_magnetic_atom": 0}, {"order": "no moments", "energy_meV_per_magnetic_atom": 4.1}]}, "ground_state": {"method": "r²SCAN", "program": "dft", "energy_above_hull_meV_per_atom": 44}, "notes_on_the_results": {"notes": ["By their coarse meshes of k-points, the list's energies can be several meV off.", "The magnetic order is undecided, since the lowest states are too close to rank with confidence. The values are for one of them. Spins are parallel out to 10.02 Å, and opposed in all of the Rh1–Rh1 pairs at 10.61 Å and in all at 11.07 Å. The spins form alternating (001) layers, 10.6 Å apart. DFT often gives a metal weak moments that the real one lacks, so this one's may not be real.", "This is the lowest state found from ten collinear starts. The list's distances and energies, per magnetic atom, are from rougher runs with fewer k-points, on the structure relaxed from parallel spins. With the two compared states relaxed and with the full k-points, this state lies 0.7 meV per magnetic atom below parallel spins. The atoms that count as magnetic here are half of the Rh."]}}